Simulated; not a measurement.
{"formula": "Rb4SiO4", "space_group": "C2/c", "property": "spin–orbit splittings at the band edges", "method": {"name": "r²SCAN with spin–orbit coupling", "program": "dft", "known_error": "In our tests on 11 semiconductors with no atom heavier than tellurium, r²SCAN's split-off energies were typically 5% under the measured ones (in Carrier and Wei, arXiv:cond-mat/0403409), while its gaps are usually too narrow, and its spin splittings have had only one test against measurement (Sakano et al., arXiv:1205.3005)."}, "notes": ["The bands, and so the gap, were made self-consistent with spin–orbit coupling, with no atom moved.", "The crystal has an inversion, which with time reversal keeps every level twofold, so no band's spins are split.", "Coordinates of k are in the reciprocal axes of the conventional cell.", "The remaining notes are on the crystal's structure and ground state.", "The gap in r²SCAN is typically 20 to 30% too narrow, by our tests."], "structure": {"cell": {"a": 6.74, "b": 12.029, "c": 9.265, "beta": 106.03}, "sites": [["Rb", "8f", 0.1271, 0.1119, 0.4501], ["Rb", "8f", 0.2041, 0.3615, 0.1358], ["Si", "4e", 0, 0.6338, 0.25], ["O", "8f", 0.0597, 0.2832, 0.6254], ["O", "8f", 0.2014, 0.4445, 0.8326]], "relaxed_in": "r²SCAN", "starting_structure": "a calculated one from the Alexandria database"}, "values": {"r²SCAN_gap_without_the_coupling_eV": 3.23, "r²SCAN_gap_with_the_coupling_eV": 3.23, "valence_top_at": "near k = (0.5, 0, 0.17)", "conduction_bottom_at": "Γ", "valence_spin_splitting_meV": 0, "valence_spin_splitting_coefficient_α_eV_Å": 0, "conduction_spin_splitting_meV": 0, "conduction_spin_splitting_coefficient_α_eV_Å": 0}, "ground_state": {"method": "r²SCAN", "program": "dft", "energy_above_hull_meV_per_atom": 0, "magnetic_order": "none"}, "notes_on_the_results": {"notes": ["Without the coupling, neither edge is a threefold level that lies clear of the other bands, so no split-off energy is given."]}, "run_times": {"this_property": ["r²SCAN+SOC single point with band energies (18 atoms, 24 k-points, with a search for the band edges over many further k-points): 15 s on 16 vCPUs (AMD EPYC)."]}}